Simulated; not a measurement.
{"formula": "MgHfRh2", "space_group": "Fm-3m", "property": "relaxed structure and formation energy", "method": {"name": "r²SCAN", "program": "dft", "known_error": "On alloys and other crystals with few anions or none in our tests, it missed measured formation enthalpies by 0.05 eV per atom and volumes by 1.5% on average. Its competing phases and elements may have used one too. Put on one zero, their energies agreed within 0.13 meV per atom in nine of ten, but about one magnetic run in fifty ended in another state."}, "notes": ["A learned potential took the relaxation's first steps, and DFT finished it. No distortion of lower symmetry was looked for, except any that an order of spins or orbitals brings, so the crystal may be unstable against one.", "The values with spin–orbit coupling rest on a further run, with no atom moved. All the others leave it out.", "The hull is built from a list of measured and predicted phases of these elements, in the same method. Most of those were relaxed by a learned potential and then loosely by DFT, which in a few left the potential's cell as it was.", "In our tests the cohesive energies of 22 transition metals missed by 0.4 eV per atom on average, and a compound carries its elements' errors in proportion.", "The states at the Fermi level are averaged over about 0.1 eV.", "The formation energy is relative to hcp Mg, hcp Hf and fcc Rh.", "Our list of phases has no other structure of this formula, so none was compared.", "The relaxed crystal is itself among the listed phases, one from the Materials Project."], "values": {"formation_energy_eV_per_atom": -0.906, "energy_above_hull_meV_per_atom": 0, "cohesive_energy_eV_per_atom": 5.64, "band_gap_eV": 0.0, "states_at_fermi_level_per_eV_per_atom": 0.2, "unenhanced_sommerfeld_coefficient_mJ_per_K2_per_mol_of_atoms": 0.48, "density_g_per_cm3": 10.71, "volume_Å3_per_atom": 15.84, "magnetic_order": "none", "formation_energy_with_spin_orbit_eV_per_atom": -0.909, "band_gap_with_spin_orbit_eV": 0.0, "states_at_fermi_level_with_spin_orbit_per_eV_per_atom": 0.19, "dimensions_of_bonding": 3, "is_polar": false, "nearest_neighbours_Å": {"Hf–Rh": 2.74, "Mg–Rh": 2.74}, "neighbours": {"Mg": "8 Rh at 2.74 Å and 6 Hf at 3.16 Å", "Hf": "8 Rh at 2.74 Å and 6 Mg at 3.16 Å", "Rh": "4 Mg at 2.74 Å, 4 Hf at 2.74 Å and 6 Rh at 3.16 Å"}, "lowest_mixture_of_other_formulas": [{"formula": "MgHf2Rh3", "space_group": "P4/mmm", "share_of_atoms": 0.5, "formation_energy_eV_per_atom": -0.895, "structure_is_from": "Alexandria"}, {"formula": "Mg2HfRh3", "space_group": "P-3m1", "share_of_atoms": 0.5, "formation_energy_eV_per_atom": -0.805, "structure_is_by_analogy": true}], "energy_above_that_mixture_meV_per_atom": -57}, "structure": {"cell": {"a": 6.329}, "sites": [["Mg", "4a", 0, 0, 0], ["Hf", "4b", 0.5, 0.5, 0.5], ["Rh", "8c", 0.25, 0.25, 0.25]], "relaxed_in": "r²SCAN", "before_relaxation": {"source": "a calculated one from the Open Quantum Materials Database", "space_group": "Fm-3m", "cell": {"a": 6.354}, "sites": [["Mg", "4a", 0, 0, 0], ["Hf", "4b", 0.5, 0.5, 0.5], ["Rh", "8c", 0.25, 0.25, 0.25]]}}, "notes_on_the_results": {"notes": ["No lower state came from starting with parallel spins.", "It has no gap, as the valence and conduction bands overlap, by at least 0.63 eV.", "With spin–orbit coupling it has no gap, as the valence and conduction bands overlap by at least 0.43 eV. Without it there is none, as they overlap by at least 0.63 eV. The two overlaps come from different k-points, so a change in them needn't all be the coupling's."]}, "run_times": {"relaxation_and_ground_state": ["The learned potential PET-MAD, first guess at the structure, which DFT may not use (4 atoms): 15 s on 4 vCPUs (AMD EPYC).", "r²SCAN single point, 4 runs (4 atoms): from 5 s (8×8×8 k-mesh, light settings) to 7 s (8×8×8 k-mesh, spin-polarised, light settings) on 4 vCPUs (AMD EPYC), summing to 25 s.", "r²SCAN relaxation, 2 runs (4 atoms): 8 s (9×9×9 k-mesh, 5 steps) and 15 s (15×15×15 k-mesh, 4 steps) on 4 vCPUs (AMD EPYC).", "r²SCAN single point with band energies, 4 runs (4 atoms, 9×9×9 k-mesh): from 6 s (bands at 15 k-points) to 13 s (bands at 132 k-points) on 4 vCPUs (AMD EPYC), summing to 36 s.", "r²SCAN single point with density of states (4 atoms, 13×13×13 k-mesh): 9 s on 4 vCPUs (AMD EPYC).", "r²SCAN+SOC single point with density of states (4 atoms, 13×13×13 k-mesh): 10 s on 16 vCPUs (AMD EPYC).", "r²SCAN+SOC single point with band energies (4 atoms, 13×13×13 k-mesh, bands at 8 k-points): 29 s on 4 vCPUs (AMD EPYC).", "Together these used 12 vCPU-minutes."]}}